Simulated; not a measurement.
{"material": "amorphous Fe₆₃P₁₈Si₁₄B₅", "nominal_atomic_percent": {"B": 5.0, "Fe": 63.0, "P": 18.0, "Si": 14.0}, "how_its_cells_were_made": "The learned potential PET-OMat-S 1.0 cooled 4 melts of about 100 atoms (starting temperature 2300 to 2500 K) at 63 to 67 K/ps, with its pressure corrected to DFT's, to 45% of their starting temperature, and then to 300 K in a few ps. VASP, in r²SCAN at one k-point, with collinear spin from a ferromagnetic start, then relaxed each glass's atoms and volume at 0 K. So fast a quench leaves more disorder than a real glass has, and the composition may really crystallise or unmix.", "cell": "Number 2 of 3. One cell's values scatter about the glass's.", "atoms_in_the_cell": {"B": 5, "Fe": 64, "P": 19, "Si": 14}, "structure": {"method": "A learned potential's quench, relaxed in r²SCAN by VASP.", "cubic_cell_side_angstrom": 10.576, "positions_angstrom": {"B": [[4.66, 5.02, 7.37], [3.33, 5.57, 4.65], [10.3, 3.89, 10.35], [1.62, 10.05, 2.82], [6.5, 0.49, 8.63]], "Fe": [[4.97, 3.51, 8.69], [2.8, 10.2, 4.71], [6.77, 5.44, 7.76], [3.11, 3.1, 2.02], [9.6, 8.79, 9.29], [1.57, 1.72, 3.54], [4.6, 10.21, 9.58], [3.59, 1.67, 10.49], [7.21, 7.85, 4.41], [2.62, 5.82, 6.59], [1.94, 1.69, 6.02], [7.68, 7.06, 9.54], [5.46, 4.95, 1.79], [5.15, 5.91, 5.58], [4.53, 8.71, 1.19], [5.38, 2.1, 2.28], [1.88, 5.61, 0.39], [4.83, 1.42, 7.58], [2.68, 2.75, 8.39], [2.77, 5.38, 2.7], [1.27, 6.45, 4.41], [9.07, 9.47, 5.64], [1.03, 4.78, 8.87], [6.25, 1.66, 10.26], [3.49, 0.37, 2.34], [8.82, 8.07, 0.99], [5.5, 5.61, 9.88], [10.54, 5.49, 6.53], [6.14, 2.01, 4.78], [1.46, 9.37, 8.75], [8.63, 4.7, 9.47], [4.75, 4.08, 3.94], [10.28, 1.84, 0.25], [7.29, 2.71, 8.27], [7.29, 9.84, 2.17], [6.91, 9.6, 10.25], [1.91, 3.92, 4.49], [8.93, 6.3, 2.93], [3.14, 7.46, 9.96], [3.76, 3.55, 6.11], [5.14, 9.43, 3.45], [7.12, 0.73, 6.62], [8.54, 0.74, 9.2], [4.63, 7.06, 7.79], [10.33, 0.59, 4.49], [10.11, 6.09, 0.31], [9.11, 3.84, 1.53], [2.84, 8.33, 2.97], [6.57, 7.46, 1.8], [8.05, 1.5, 2.98], [0.71, 8.87, 4.38], [3.4, 9.64, 7.02], [9.62, 0.92, 6.92], [7.96, 5.63, 5.59], [10.18, 3.11, 5.86], [10.27, 10.41, 2.16], [5.8, 9.31, 7.7], [0.49, 7.82, 6.83], [2.26, 9.52, 0.74], [7.96, 3.81, 4.19], [8.51, 7.58, 7.11], [10.18, 2.79, 8.45], [0.58, 7.98, 2.1], [4.7, 6.86, 3.41]], "P": [[4.0, 6.53, 1.23], [8.25, 2.69, 10.36], [7.06, 3.48, 2.28], [6.42, 7.46, 6.5], [8.85, 10.31, 0.51], [10.23, 2.12, 2.5], [6.68, 5.74, 3.62], [4.97, 3.4, 0.34], [0.17, 0.58, 9.01], [0.53, 5.6, 2.32], [0.9, 7.93, 10.4], [8.47, 1.87, 5.18], [7.12, 10.21, 4.44], [5.44, 0.17, 1.17], [8.07, 9.66, 7.81], [8.72, 4.27, 7.25], [2.55, 7.72, 7.78], [1.47, 3.81, 6.87], [2.8, 0.57, 8.59]], "Si": [[9.12, 8.74, 3.28], [5.47, 7.95, 9.73], [9.62, 7.18, 5.06], [6.11, 3.65, 6.36], [3.27, 7.75, 5.27], [7.67, 5.6, 0.87], [9.91, 6.53, 8.58], [1.69, 3.17, 10.48], [0.94, 10.09, 6.41], [10.09, 4.7, 4.25], [3.27, 5.27, 8.91], [5.05, 10.52, 5.64], [3.81, 1.87, 4.23], [1.59, 1.16, 1.28]]}}, "density": {"method": "The volume that VASP's r²SCAN gave after the learned potential's quench.", "known_error": "Against 31 measured amorphous metals it was 3% high on average, and its root-mean-square error in a change was 9%.", "g_per_cm3": 6.47}}